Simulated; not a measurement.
{"material": "amorphous Sn₅₁Zn₄₉ oxide", "nominal_atomic_percent": {"O": 60.16, "Sn": 20.32, "Zn": 19.52}, "how_its_cells_were_made": "The learned potential PET-MAD-S 1.6 cooled 6 melts of about 98 atoms (starting temperature 3300 to 3700 K) at 73 to 82 K/ps, with its pressure corrected to DFT's, to 45% of their starting temperature, and then to 300 K in a few ps. VASP, in r²SCAN+rVV10 without spin, then relaxed each glass's atoms and volume at 0 K. Springs kept the hot anions from pairing. So fast a quench leaves more disorder than a real glass has, and the composition may really crystallise or unmix.", "cells": 6, "density": {"method": "The volume that VASP's r²SCAN+rVV10 gave after the learned potential's quench.", "known_error": "It was 4% from the measured density (root mean square) in 45 oxide glasses and dense films.", "g_per_cm3": 6.23}, "thermal_conductivity": {"method": "Calculated by the harmonic theory of Allen and Feldman, in r²SCAN+rVV10 without spin, by our plane-wave PAW DFT code. That relaxed each cell's atoms again at its volume, to 0.003 eV/Å, and found its force constants by perturbation theory, at 500 eV and Γ. They were interpolated to 4×4×4 wavevectors, with the long-ranged forces of the Born charges. A mode's diffusivity sums its couplings to the others by the heat flux, and we gave that sum's delta function a Gaussian's standard deviation of 0.99 to 1.1 meV, which is four spacings of the lower half of the modes. The modes have Bose–Einstein statistics, and the structure is frozen at every temperature. Anharmonicity, the long free paths of sound waves, any electrons' heat and a film's interfaces are left out.", "known_error": "It usually reads low, and it failed its check on films. For about 55 bulk oxide glasses at room temperature, it gave a median 0.8 of the measured value, and 0.65 to 1.1 for eight in ten. About a quarter of those were measured as diffusivities, which we multiplied by our own heat capacities. For 19 oxide and nitride films the median was 0.8 too, but that range was 0.5 to 1.6, and it predicted the changes between one laboratory's films no better than assuming none. In–Zn and In–Ga–Zn oxides read 0.45 to 0.75, and no oxide of Hf or Zr could be checked. Other temperatures are nearly unchecked, and the cold values can be much lower still, as Si₃N₄'s was at 100 K.", "numerical_tests": "In tests on three to fourteen oxide cells each, other k-points, a higher cutoff or HSE06 moved the value at 300 K by under 2%. Twice the atoms moved Al₂O₃'s by 2%, and SiO₂'s by −1 ± 8%. VASP's force constants, with our own sum, agreed within 3% in two cells.", "at_300_k_w_per_m_k": 0.815, "its_standard_error_over_the_cells": 0.007, "by_cell_at_300_k_w_per_m_k": {"1": 0.811, "2": 0.815, "3": 0.825, "4": 0.799, "5": 0.798, "6": 0.841}, "thermal_diffusivity_at_300_k_mm2_per_s": 0.315, "by_temperature_w_per_m_k": {"100 K": 0.457, "150 K": 0.602, "200 K": 0.7, "250 K": 0.768, "300 K": 0.815, "400 K": 0.872, "500 K": 0.904, "600 K": 0.922}}, "minimum_thermal_conductivity": {"method": "Cahill and Pohl's formula, for comparison, with the speeds of sound from Voigt's averages of VASP's r²SCAN+rVV10 elastic constants. For those a learned potential proposed how the ions follow a strain.", "known_error": "For about 75 oxides and nitrides, the value at 300 K was a median 1.0 times the measured one, and 0.7 to 1.6 for eight in ten. Such cells' Young's moduli average about a fifth under the measured ones, so the speeds are probably a tenth low.", "longitudinal_and_transverse_speeds_km_per_s": [5.29, 2.68], "at_300_k_w_per_m_k": 0.98, "at_high_temperature_w_per_m_k": 1.1}, "thermodynamics": {"method": "Our harmonic sums over the same r²SCAN+rVV10 modes of our DFT code, at constant volume.", "known_error": "They weren't checked against measurements. They leave out anharmonicity, expansion, the glass transition and the configurational entropy.", "heat_capacity_j_per_g_k": {"100 K": 0.184, "150 K": 0.268, "200 K": 0.333, "250 K": 0.381, "300 K": 0.415, "400 K": 0.459, "500 K": 0.484, "600 K": 0.498}, "vibrational_entropy_at_300_k_j_per_k_and_mole_of_atoms": 21.2, "zero_point_energy_mev_per_atom": 64.2}, "vibrations": {"method": "Our sums over the same harmonic r²SCAN+rVV10 modes and Allen–Feldman diffusivities of our DFT code, with the cells pooled. A participation ratio is 1 where all atoms share a mode's energy equally.", "known_error": "They weren't checked against measurements. In four cells of various glasses, VASP's wavenumbers agreed within about 5 cm⁻¹ (root mean square). So small a cell describes the lowest band poorly, and overstates a localised mode's participation ratio.", "columns": ["per cent of the modes", "their mean diffusivity in mm²/s", "per cent of the conductivity at 300 K", "their mean participation ratio at Γ", "per cent of the infrared intensity at Γ, by the Born charges of every cell"], "by_wavenumber_per_cm": {"0 to 50": [1.4, 1.025, 5.8, 0.14, 0.2], "50 to 100": [9.0, 0.449, 16.4, 0.28, 1.3], "100 to 150": [11.9, 0.4, 18.9, 0.32, 2.0], "150 to 200": [10.0, 0.393, 15.2, 0.38, 4.3], "200 to 250": [9.0, 0.334, 11.2, 0.39, 6.4], "250 to 300": [7.9, 0.243, 6.8, 0.38, 7.3], "300 to 350": [6.4, 0.187, 4.0, 0.31, 9.3], "350 to 400": [4.9, 0.172, 2.7, 0.22, 10.6], "400 to 450": [6.2, 0.213, 3.8, 0.23, 13.6], "450 to 500": [6.1, 0.239, 3.9, 0.25, 13.7], "500 to 550": [6.2, 0.254, 3.9, 0.26, 10.4], "550 to 600": [6.1, 0.233, 3.2, 0.23, 7.9], "600 to 650": [5.4, 0.204, 2.2, 0.2, 5.4], "650 to 700": [4.6, 0.155, 1.3, 0.15, 3.7], "700 to 750": [3.2, 0.081, 0.4, 0.09, 2.4], "750 to 800": [1.7, 0.038, 0.1, 0.04, 1.4], "800 to 850": [0.1, 0.016, 0.0, 0.02, 0.1]}}, "dielectric_response": {"method": "Perturbation theory in r²SCAN+rVV10 by our DFT code, on a shifted 2×2×2 mesh, with the ions' part from the harmonic modes at Γ. One soft mode can dominate that part in a cell, so these are medians over every cell.", "known_error": "These weren't themselves checked against measurements. In 356 oxide cells both constants were a median 2% above those of a method in VASP, whose static constant erred by about 25% against measured oxides. That one was 1.6 to 1.8 times too high for five of nine films with much La or Zr, and only 0.4 to 0.6 of the four highest measured constants, those of Nb₂O₅, SrTa₂O₆, LaLuO₃ and a bismuth borate.", "electronic_dielectric_constant": 4.27, "static_dielectric_constant": 14.1, "mean_born_charges_e": {"O": -2.07, "Sn": 4.02, "Zn": 2.19}}, "run_times": ["r²SCAN+rVV10 relaxation, perturbation theory with a field and Allen–Feldman sums in our DFT code, 6 runs (98 to 100 atoms): 504 to 708 s each on 16 vCPUs (AMD EPYC)."]}